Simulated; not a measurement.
{"material": "amorphous Sc₀.₇Al₀.₃O₁.₅ on Si", "family": "amorphous insulators on silicon, germanium and other cubic channels", "design": {"channel": "Si", "host": "Sc", "guest": "Al", "share": 0.3, "nitrogen": 0}, "what": "one periodic stack of amorphous Sc₀.₇Al₀.₃O₁.₅ and Si(001), with two interfaces", "formula": "Al15Sc35O91Si88", "method": "A stack is periodic, with two abrupt interfaces on Si(001), and has no native oxide, interlayer, hydrogen or fixed charge. The insulator has just enough extra anions to take the electrons of the faces' cut bonds. The insulator was melted and quenched between the faces by the learned potential PET-MAD, with every mass set to 25 u, under restraints that keep the channel whole, its back bonds free of anions, the anions apart and the film unpolarised. Then r²SCAN relaxed it for up to about eight steps at one k-point, with the channel's inner planes held, and lined up the two sides by the potentials at their atoms. The insulator's edges are medians over 6 cells of the glass alone, which PET-MAD quenched and r²SCAN relaxed. They are from PBE0 with 1/ε∞ of exact exchange, in one snapshot of PET-MAD's zero-point and 300 K vibrations. The channel's edges are HSE06's at r²SCAN's lattice, with the valence edge raised as spin–orbit coupling raises r²SCAN's. The code is our DFT code, but for the channel's lattice and spin–orbit shift and the glass's ε∞, which are VASP's.", "check_against_measurements": {"summary": "This method failed its check, against internal photoemission from one group on 12 channels and photoemission from seven groups on silicon. Between channels, a change in the insulator's conduction edge over the channel's valence edge was 0.68 eV off (root mean square), where 0.5 was allowed and predicting no change gives 0.70. A change of insulator was 0.69 eV off for electrons, against 0.64, and 0.87 for holes, against 0.92. Without silica, both were about twice as far off as predicting no change. Against internal photoemission, the conduction edges of insulators other than silica lay 0.5 eV too low on silicon, on average, and 0.5 eV too high on germanium. Barriers for holes were 0.7 eV too high on average, and Al₂O₃'s and HfO₂'s on silicon 0.9 to 2.3 eV too high. Nine of the alloy channels weren't compared, SiGe among them. The channel's gap, which the barrier for electrons subtracts, is unchecked, as are the density, the permittivity and the bonds.", "properties": {}}, "caveats": ["The potential feels no long-range field, and it sets where the ions near the interface end up, and so the interface's dipole. Melting eight pairs again in r²SCAN moved their mean barriers by up to 0.7 eV, and the standard errors leave that out.", "A stack has a gap if r²SCAN gives it over 0.3 eV at its one k-point. The others are averaged in, and the mean is unsound if they are the majority.", "By our own rule, a cell is partly crystallised if its cations' strongest Bragg peak is over half a perfect crystal's. Glassy ones have 0.15 to 0.4 of it, and some lie between.", "The hybrid's gaps of these glasses can miss those of real films by about 2 eV either way. Silica's is 9.9 eV against a measured 8.9 (Afanas'ev and Stesmans, 2000)."], "against_photoemission": "This very pair wasn't compared. In the check's Sc₂O₃ on Si, the insulator's conduction edge over the channel's valence edge is 0.33 eV below one group's measured value, and the barrier for holes is 0.51 eV above what follows from that group's gap of the insulator. This design may miss by another amount.", "this_stack": {"electron_barrier_ev": 1.42, "hole_barrier_ev": 3.76, "r2scan_gap_at_one_k_point_ev": 1.03}, "mean_of_all_stacks": {"electron_barrier_ev": 1.591, "hole_barrier_ev": 3.589, "percent_with_a_gap": 90.0}, "partly_crystallised": false, "strongest_bragg_peak_of_the_cations": 0.311, "mean_atom_of_the_channel_faces": {"bonds_to_insulator_anions": 2.062, "bonds_to_insulator_cations": 0.0, "bonds_along_the_face": 0.0, "share_with_under_four_bonds": 0.0}, "largest_force_left_ev_angstrom": 0.069, "quench_ps": 14.1, "structure_from_learned_potential": {"lattice_angstrom": [[10.88, 0.0, 0.0], [0.0, 10.88, 0.0], [0.0, 0.0, 31.226]], "sites_fractional": [["Si", 0.9712, 0.9758, 0.4423], ["Si", 0.2608, 0.2645, 0.4349], ["Si", 0.0364, 0.53, 0.438], ["Si", 0.2503, 0.7318, 0.4396], ["Si", 0.5229, 0.0307, 0.4312], ["Si", 0.7361, 0.23, 0.426], ["Si", 0.476, 0.4685, 0.438], ["Si", 0.7659, 0.7598, 0.444], ["Si", 0.1276, 0.3807, 0.3921], ["Si", 0.3735, 0.1301, 0.3903], ["Si", 0.1273, 0.8745, 0.3986], ["Si", 0.3773, 0.6185, 0.3933], ["Si", 0.6202, 0.3759, 0.3903], ["Si", 0.8807, 0.1133, 0.3905], ["Si", 0.628, 0.8693, 0.3956], ["Si", 0.8782, 0.6278, 0.3968], ["Si", 0.0012, 0.2506, 0.3494], ["Si", 0.2464, 0.9975, 0.3505], ["Si", 0.0025, 0.7523, 0.3511], ["Si", 0.2519, 0.5012, 0.3477], ["Si", 0.4989, 0.2513, 0.3465], ["Si", 0.7479, 0.9947, 0.3484], ["Si", 0.5008, 0.7487, 0.3504], ["Si", 0.7531, 0.5039, 0.3504], ["Si", 0.125, 0.125, 0.3049], ["Si", 0.375, 0.375, 0.3049], ["Si", 0.125, 0.625, 0.3049], ["Si", 0.375, 0.875, 0.3049], ["Si", 0.625, 0.125, 0.3049], ["Si", 0.875, 0.375, 0.3049], ["Si", 0.625, 0.625, 0.3049], ["Si", 0.875, 0.875, 0.3049], ["Si", 0.0, 0.0, 0.2613], ["Si", 0.25, 0.25, 0.2613], ["Si", 0.0, 0.5, 0.2613], ["Si", 0.25, 0.75, 0.2613], ["Si", 0.5, 0.0, 0.2613], ["Si", 0.75, 0.25, 0.2613], ["Si", 0.5, 0.5, 0.2613], ["Si", 0.75, 0.75, 0.2613], ["Si", 0.125, 0.375, 0.2178], ["Si", 0.375, 0.125, 0.2178], ["Si", 0.125, 0.875, 0.2178], ["Si", 0.375, 0.625, 0.2178], ["Si", 0.625, 0.375, 0.2178], ["Si", 0.875, 0.125, 0.2178], ["Si", 0.625, 0.875, 0.2178], ["Si", 0.875, 0.625, 0.2178], ["Si", 0.0, 0.25, 0.1742], ["Si", 0.25, 0.0, 0.1742], ["Si", 0.0, 0.75, 0.1742], ["Si", 0.25, 0.5, 0.1742], ["Si", 0.5, 0.25, 0.1742], ["Si", 0.75, 0.0, 0.1742], ["Si", 0.5, 0.75, 0.1742], ["Si", 0.75, 0.5, 0.1742], ["Si", 0.125, 0.125, 0.1307], ["Si", 0.375, 0.375, 0.1307], ["Si", 0.125, 0.625, 0.1307], ["Si", 0.375, 0.875, 0.1307], ["Si", 0.625, 0.125, 0.1307], ["Si", 0.875, 0.375, 0.1307], ["Si", 0.625, 0.625, 0.1307], ["Si", 0.875, 0.875, 0.1307], ["Si", 0.0029, 0.9992, 0.0839], ["Si", 0.2451, 0.2499, 0.0864], ["Si", 0.0036, 0.4986, 0.0851], ["Si", 0.2452, 0.7527, 0.0866], ["Si", 0.5053, 0.0035, 0.0841], ["Si", 0.7511, 0.2463, 0.0878], ["Si", 0.5022, 0.5002, 0.0882], ["Si", 0.7451, 0.7565, 0.0858], ["Si", 0.1283, 0.371, 0.0381], ["Si", 0.3727, 0.13, 0.043], ["Si", 0.1245, 0.8693, 0.0373], ["Si", 0.3779, 0.6287, 0.0468], ["Si", 0.6232, 0.3691, 0.0456], ["Si", 0.8781, 0.1323, 0.0439], ["Si", 0.6349, 0.8846, 0.0356], ["Si", 0.8694, 0.6269, 0.0453], ["Si", 0.9698, 0.2719, 0.9958], ["Si", 0.2801, 0.9792, 0.9987], ["Si", 0.9695, 0.7567, 0.9966], ["Si", 0.2784, 0.4916, 0.0011], ["Si", 0.4777, 0.2772, 0.0], ["Si", 0.7525, 0.9459, 0.9706], ["Si", 0.4811, 0.7669, 0.0014], ["Si", 0.7601, 0.4816, 0.005], ["Al", 0.8351, 0.1777, 0.9188], ["O", 0.1621, 0.0736, 0.5589], ["O", 0.5743, 0.7386, 0.8512], ["O", 0.5016, 0.9681, 0.8932], ["O", 0.1408, 0.631, 0.4527], ["Sc", 0.6502, 0.309, 0.8585], ["O", 0.6697, 0.686, 0.6747], ["O", 0.5689, 0.8447, 0.7573], ["O", 0.349, 0.9554, 0.7812], ["O", 0.4033, 0.6742, 0.6298], ["O", 0.8055, 0.8579, 0.8417], ["Sc", 0.6565, 0.9707, 0.8593], ["Sc", 0.2702, 0.9474, 0.6917], ["O", 0.985, 0.4596, 0.7957], ["O", 0.1518, 0.6044, 0.6587], ["O", 0.9827, 0.2704, 0.5334], ["O", 0.1592, 0.3097, 0.6816], ["O", 0.8756, 0.3924, 0.9855], ["Sc", 0.813, 0.4444, 0.7674], ["O", 0.4659, 0.2259, 0.5463], ["Sc", 0.5017, 0.4374, 0.7398], ["O", 0.4462, 0.4029, 0.8006], ["O", 0.5444, 0.1327, 0.6318], ["O", 0.5301, 0.6094, 0.7643], ["O", 0.7001, 0.5263, 0.9592], ["O", 0.5228, 0.5038, 0.4856], ["O", 0.357, 0.4942, 0.6981], ["Sc", 0.9374, 0.0226, 0.8391], ["O", 0.9305, 0.0162, 0.6787], ["O", 0.187, 0.2024, 0.4732], ["Al", 0.2074, 0.9424, 0.5881], ["Sc", 0.319, 0.6958, 0.5741], ["O", 0.7421, 0.3109, 0.8024], ["O", 0.0887, 0.6804, 0.8616], ["Sc", 0.8473, 0.318, 0.5904], ["O", 0.7253, 0.8769, 0.9241], ["O", 0.5234, 0.4617, 0.5672], ["O", 0.7681, 0.09, 0.9598], ["O", 0.2623, 0.0251, 0.6337], ["O", 0.2721, 0.8479, 0.8843], ["O", 0.0318, 0.4518, 0.9072], ["Sc", 0.1897, 0.7971, 0.8269], ["O", 0.2536, 0.1636, 0.8826], ["O", 0.7059, 0.9187, 0.6318], ["O", 0.9097, 0.7502, 0.6444], ["Sc", 0.6486, 0.5757, 0.5361], ["Al", 0.6504, 0.0444, 0.6016], ["O", 0.4599, 0.0317, 0.7108], ["Al", 0.729, 0.7099, 0.8392], ["O", 0.9161, 0.278, 0.6533], ["O", 0.5873, 0.9782, 0.5545], ["O", 0.1487, 0.7953, 0.6], ["Sc", 0.7581, 0.157, 0.764], ["O", 0.1312, 0.9842, 0.8251], ["Al", 0.0902, 0.1501, 0.5151], ["O", 0.9721, 0.6825, 0.9505], ["O", 0.9189, 0.0661, 0.7765], ["Sc", 0.4661, 0.5682, 0.8325], ["O", 0.3231, 0.6818, 0.8106], ["O", 0.3343, 0.7779, 0.4787], ["Sc", 0.8936, 0.8026, 0.908], ["O", 0.7189, 0.6351, 0.5963], ["Sc", 0.5991, 0.1273, 0.5187], ["O", 0.9095, 0.2867, 0.7378], ["Sc", 0.4116, 0.7501, 0.7614], ["Sc", 0.5555, 0.312, 0.6013], ["O", 0.0435, 0.7723, 0.7828], ["Sc", 0.584, 0.7417, 0.6171], ["O", 0.3333, 0.7669, 0.7054], ["O", 0.2554, 0.0437, 0.9525], ["O", 0.8241, 0.8406, 0.7211], ["O", 0.2343, 0.3087, 0.5492], ["O", 0.4456, 0.2785, 0.7067], ["Al", 0.2168, 0.0567, 0.7835], ["O", 0.2352, 0.404, 0.8674], ["Sc", 0.9699, 0.6341, 0.8165], ["Al", 0.3203, 0.3434, 0.6775], ["O", 0.4026, 0.4079, 0.9813], ["O", 0.6839, 0.4278, 0.7228], ["O", 0.9965, 0.9509, 0.8965], ["Sc", 0.0291, 0.2788, 0.7928], ["Sc", 0.1879, 0.5621, 0.8986], ["O", 0.7903, 0.2858, 0.4695], ["Sc", 0.3374, 0.2876, 0.8348], ["O", 0.8351, 0.635, 0.874], ["O", 0.382, 0.8723, 0.9844], ["Sc", 0.0142, 0.1712, 0.6929], ["O", 0.7796, 0.1023, 0.8705], ["Al", 0.8328, 0.8897, 0.6661], ["O", 0.8881, 0.8795, 0.9803], ["Al", 0.3106, 0.6331, 0.674], ["Sc", 0.3113, 0.1807, 0.5856], ["Sc", 0.6875, 0.7214, 0.7372], ["O", 0.6323, 0.1329, 0.4475], ["O", 0.1483, 0.0458, 0.7317], ["O", 0.2241, 0.5599, 0.9603], ["O", 0.2609, 0.5466, 0.5428], ["Sc", 0.0397, 0.4435, 0.6573], ["O", 0.0018, 0.2073, 0.8506], ["Sc", 0.4423, 0.7909, 0.8996], ["Al", 0.5041, 0.991, 0.7629], ["O", 0.6926, 0.1892, 0.7042], ["Al", 0.7754, 0.3403, 0.6827], ["O", 0.5858, 0.4747, 0.8753], ["O", 0.3702, 0.3136, 0.6251], ["O", 0.7854, 0.3261, 0.9033], ["O", 0.8724, 0.5063, 0.6771], ["Al", 0.5378, 0.1554, 0.6874], ["O", 0.5175, 0.2147, 0.9556], ["O", 0.7857, 0.4319, 0.5414], ["O", 0.2109, 0.218, 0.7917], ["O", 0.7161, 0.1757, 0.5726], ["O", 0.4779, 0.0106, 0.4803], ["Sc", 0.4627, 0.8611, 0.5185], ["O", 0.0052, 0.0398, 0.4867], ["O", 0.7053, 0.366, 0.632], ["Sc", 0.1104, 0.4371, 0.545], ["O", 0.0067, 0.4465, 0.5963], ["O", 0.6176, 0.0616, 0.7948], ["O", 0.3353, 0.8825, 0.5609], ["Al", 0.8813, 0.3666, 0.5029], ["Al", 0.7987, 0.6236, 0.6462], ["O", 0.5146, 0.7031, 0.9548], ["O", 0.781, 0.6328, 0.7904], ["O", 0.7106, 0.6962, 0.4862], ["Sc", 0.3917, 0.4129, 0.5281], ["Sc", 0.1048, 0.2884, 0.8949], ["O", 0.9862, 0.2145, 0.9456], ["O", 0.3664, 0.3648, 0.4553], ["Sc", 0.996, 0.9052, 0.7374], ["O", 0.5134, 0.7145, 0.5549], ["O", 0.8662, 0.8709, 0.4531], ["Sc", 0.174, 0.9953, 0.8955], ["Sc", 0.5169, 0.5248, 0.9324], ["O", 0.4917, 0.2175, 0.864], ["O", 0.3874, 0.6044, 0.8923], ["Sc", 0.8605, 0.4921, 0.9189], ["Al", 0.0737, 0.7468, 0.6471], ["O", 0.9971, 0.469, 0.4848], ["Sc", 0.4212, 0.1218, 0.9128], ["O", 0.1091, 0.8453, 0.6894]]}, "structure_after_r2scan": {"lattice_angstrom": [[10.88, 0.0, 0.0], [0.0, 10.88, 0.0], [0.0, 0.0, 31.226]], "sites_fractional": [["Si", 0.9673, 0.9737, 0.4413], ["Si", 0.258, 0.2649, 0.4345], ["Si", 0.0332, 0.5293, 0.4376], ["Si", 0.2466, 0.7293, 0.4391], ["Si", 0.5208, 0.0301, 0.431], ["Si", 0.7325, 0.2295, 0.4263], ["Si", 0.4739, 0.4677, 0.4372], ["Si", 0.762, 0.7604, 0.4432], ["Si", 0.1247, 0.3802, 0.392], ["Si", 0.3709, 0.129, 0.3907], ["Si", 0.1248, 0.8737, 0.3989], ["Si", 0.3756, 0.618, 0.3934], ["Si", 0.6184, 0.3748, 0.3902], ["Si", 0.8778, 0.1135, 0.3909], ["Si", 0.6254, 0.8697, 0.3954], ["Si", 0.8751, 0.6269, 0.397], ["Si", 0.9995, 0.2491, 0.3493], ["Si", 0.2448, 0.9961, 0.3503], ["Si", 0.0013, 0.751, 0.351], ["Si", 0.2508, 0.5, 0.3476], ["Si", 0.4972, 0.2496, 0.3465], ["Si", 0.7468, 0.9948, 0.3482], ["Si", 0.4995, 0.7477, 0.35], ["Si", 0.7519, 0.5027, 0.3501], ["Si", 0.125, 0.125, 0.3049], ["Si", 0.375, 0.375, 0.3049], ["Si", 0.125, 0.625, 0.3049], ["Si", 0.375, 0.875, 0.3049], ["Si", 0.625, 0.125, 0.3049], ["Si", 0.875, 0.375, 0.3049], ["Si", 0.625, 0.625, 0.3049], ["Si", 0.875, 0.875, 0.3049], ["Si", 0.0, 0.0, 0.2613], ["Si", 0.25, 0.25, 0.2613], ["Si", 0.0, 0.5, 0.2613], ["Si", 0.25, 0.75, 0.2613], ["Si", 0.5, 0.0, 0.2613], ["Si", 0.75, 0.25, 0.2613], ["Si", 0.5, 0.5, 0.2613], ["Si", 0.75, 0.75, 0.2613], ["Si", 0.125, 0.375, 0.2178], ["Si", 0.375, 0.125, 0.2178], ["Si", 0.125, 0.875, 0.2178], ["Si", 0.375, 0.625, 0.2178], ["Si", 0.625, 0.375, 0.2178], ["Si", 0.875, 0.125, 0.2178], ["Si", 0.625, 0.875, 0.2178], ["Si", 0.875, 0.625, 0.2178], ["Si", 0.0, 0.25, 0.1742], ["Si", 0.25, 0.0, 0.1742], ["Si", 0.0, 0.75, 0.1742], ["Si", 0.25, 0.5, 0.1742], ["Si", 0.5, 0.25, 0.1742], ["Si", 0.75, 0.0, 0.1742], ["Si", 0.5, 0.75, 0.1742], ["Si", 0.75, 0.5, 0.1742], ["Si", 0.125, 0.125, 0.1307], ["Si", 0.375, 0.375, 0.1307], ["Si", 0.125, 0.625, 0.1307], ["Si", 0.375, 0.875, 0.1307], ["Si", 0.625, 0.125, 0.1307], ["Si", 0.875, 0.375, 0.1307], ["Si", 0.625, 0.625, 0.1307], ["Si", 0.875, 0.875, 0.1307], ["Si", 0.0002, 0.003, 0.0846], ["Si", 0.2448, 0.25, 0.0866], ["Si", 0.0039, 0.4973, 0.0853], ["Si", 0.245, 0.7528, 0.0867], ["Si", 0.5062, 0.0022, 0.0843], ["Si", 0.7562, 0.2424, 0.088], ["Si", 0.5008, 0.5004, 0.0886], ["Si", 0.7447, 0.7567, 0.0861], ["Si", 0.1248, 0.3675, 0.0376], ["Si", 0.3724, 0.1282, 0.0437], ["Si", 0.121, 0.8699, 0.0382], ["Si", 0.3738, 0.6252, 0.0467], ["Si", 0.6218, 0.3655, 0.0479], ["Si", 0.8611, 0.1122, 0.0408], ["Si", 0.633, 0.8825, 0.0356], ["Si", 0.8675, 0.6245, 0.0463], ["Si", 0.9612, 0.2646, 0.9983], ["Si", 0.2788, 0.9771, 0.0], ["Si", 0.965, 0.7561, 0.9978], ["Si", 0.2739, 0.4894, 0.001], ["Si", 0.4775, 0.2775, 0.0016], ["Si", 0.752, 0.956, 0.9746], ["Si", 0.4786, 0.7638, 0.0025], ["Si", 0.7557, 0.4785, 0.0069], ["Al", 0.8286, 0.1848, 0.9201], ["O", 0.1564, 0.0733, 0.558], ["O", 0.5701, 0.7401, 0.8531], ["O", 0.4988, 0.969, 0.8951], ["O", 0.1374, 0.6292, 0.4532], ["Sc", 0.6484, 0.3142, 0.8605], ["O", 0.6609, 0.6859, 0.6734], ["O", 0.5674, 0.8444, 0.7569], ["O", 0.3469, 0.9508, 0.7823], ["O", 0.3957, 0.6768, 0.629], ["O", 0.8036, 0.8562, 0.8455], ["Sc", 0.6602, 0.9724, 0.8644], ["Sc", 0.2595, 0.9479, 0.6907], ["O", 0.986, 0.4831, 0.7968], ["O", 0.1444, 0.6073, 0.6586], ["O", 0.9781, 0.2684, 0.5329], ["O", 0.1549, 0.3126, 0.684], ["O", 0.8701, 0.3884, 0.9875], ["Sc", 0.8162, 0.4429, 0.7717], ["O", 0.4595, 0.224, 0.5477], ["Sc", 0.501, 0.4403, 0.7405], ["O", 0.4451, 0.4072, 0.8014], ["O", 0.5463, 0.136, 0.6346], ["O", 0.5251, 0.612, 0.7639], ["O", 0.6967, 0.526, 0.9611], ["O", 0.52, 0.5024, 0.4853], ["O", 0.3517, 0.4981, 0.6983], ["Sc", 0.9416, 0.0319, 0.8393], ["O", 0.9206, 0.0217, 0.6821], ["O", 0.1848, 0.2055, 0.4736], ["Al", 0.2034, 0.9415, 0.5865], ["Sc", 0.3131, 0.696, 0.5724], ["O", 0.7315, 0.3148, 0.8036], ["O", 0.0878, 0.6865, 0.8622], ["Sc", 0.8407, 0.3198, 0.5909], ["O", 0.7228, 0.8857, 0.9267], ["O", 0.5178, 0.46, 0.5665], ["O", 0.7527, 0.0968, 0.9577], ["O", 0.2579, 0.0242, 0.6325], ["O", 0.2702, 0.8503, 0.8853], ["O", 0.0316, 0.454, 0.9093], ["Sc", 0.1912, 0.8035, 0.8274], ["O", 0.2527, 0.1737, 0.8862], ["O", 0.7004, 0.9199, 0.6325], ["O", 0.9038, 0.7556, 0.6423], ["Sc", 0.6427, 0.5763, 0.5349], ["Al", 0.6453, 0.0458, 0.6027], ["O", 0.4591, 0.0386, 0.7138], ["Al", 0.7244, 0.7103, 0.8419], ["O", 0.9077, 0.2847, 0.6591], ["O", 0.5793, 0.9783, 0.5562], ["O", 0.1441, 0.7952, 0.5988], ["Sc", 0.7563, 0.1564, 0.7679], ["O", 0.1353, 0.9936, 0.8271], ["Al", 0.0853, 0.1494, 0.5139], ["O", 0.9644, 0.6809, 0.9517], ["O", 0.899, 0.0402, 0.7776], ["Sc", 0.4651, 0.5731, 0.8325], ["O", 0.3226, 0.6866, 0.8108], ["O", 0.3295, 0.7735, 0.4791], ["Sc", 0.8882, 0.8097, 0.9101], ["O", 0.7125, 0.6389, 0.5947], ["Sc", 0.5925, 0.1254, 0.5194], ["O", 0.9308, 0.2831, 0.7492], ["Sc", 0.4074, 0.7534, 0.7602], ["Sc", 0.5459, 0.3124, 0.6018], ["O", 0.0445, 0.7845, 0.7842], ["Sc", 0.5764, 0.7436, 0.616], ["O", 0.3257, 0.7696, 0.7046], ["O", 0.2576, 0.0428, 0.9534], ["O", 0.822, 0.8301, 0.7196], ["O", 0.2293, 0.3092, 0.5489], ["O", 0.4455, 0.2856, 0.7064], ["Al", 0.2186, 0.0575, 0.7834], ["O", 0.207, 0.403, 0.8565], ["Sc", 0.9626, 0.6526, 0.8178], ["Al", 0.316, 0.3461, 0.6784], ["O", 0.3997, 0.4058, 0.9829], ["O", 0.6897, 0.4408, 0.7248], ["O", 0.9973, 0.954, 0.8968], ["Sc", 0.0633, 0.3155, 0.7973], ["Sc", 0.1846, 0.561, 0.8962], ["O", 0.7826, 0.2874, 0.4702], ["Sc", 0.3395, 0.2883, 0.8362], ["O", 0.8321, 0.6379, 0.8767], ["O", 0.379, 0.8692, 0.9855], ["Sc", 0.0084, 0.1775, 0.6985], ["O", 0.7841, 0.1088, 0.8706], ["Al", 0.8285, 0.8928, 0.6663], ["O", 0.8875, 0.8805, 0.9799], ["Al", 0.3038, 0.6353, 0.6733], ["Sc", 0.3023, 0.1814, 0.585], ["Sc", 0.6826, 0.7158, 0.7366], ["O", 0.6292, 0.132, 0.4477], ["O", 0.1428, 0.0457, 0.7332], ["O", 0.2255, 0.5527, 0.958], ["O", 0.2559, 0.5445, 0.5426], ["Sc", 0.0343, 0.4446, 0.6577], ["O", 0.0065, 0.2169, 0.8471], ["Sc", 0.4387, 0.7922, 0.9007], ["Al", 0.5036, 0.9904, 0.7649], ["O", 0.691, 0.2026, 0.7083], ["Al", 0.7651, 0.3536, 0.682], ["O", 0.5854, 0.481, 0.876], ["O", 0.3622, 0.3121, 0.6258], ["O", 0.7851, 0.334, 0.9041], ["O", 0.8666, 0.5126, 0.6739], ["Al", 0.5384, 0.1599, 0.69], ["O", 0.5187, 0.2209, 0.9562], ["O", 0.7837, 0.4313, 0.5425], ["O", 0.2287, 0.2175, 0.7907], ["O", 0.7107, 0.1758, 0.573], ["O", 0.4764, 0.0088, 0.4806], ["Sc", 0.459, 0.8577, 0.5171], ["O", 0.0022, 0.0393, 0.4855], ["O", 0.6975, 0.37, 0.6314], ["Sc", 0.105, 0.4356, 0.544], ["O", 0.0044, 0.4374, 0.5967], ["O", 0.6149, 0.0617, 0.7974], ["O", 0.3316, 0.882, 0.56], ["Al", 0.8769, 0.3655, 0.503], ["Al", 0.7924, 0.6304, 0.6443], ["O", 0.5104, 0.7021, 0.9549], ["O", 0.7737, 0.6347, 0.793], ["O", 0.7028, 0.6992, 0.4855], ["Sc", 0.3866, 0.412, 0.5269], ["Sc", 0.0985, 0.2894, 0.896], ["O", 0.9796, 0.2146, 0.9463], ["O", 0.3634, 0.3654, 0.4549], ["Sc", 0.9858, 0.9067, 0.7378], ["O", 0.5065, 0.7117, 0.5544], ["O", 0.8633, 0.8694, 0.454], ["Sc", 0.1738, 0.9987, 0.8968], ["Sc", 0.5158, 0.5249, 0.9334], ["O", 0.4908, 0.2218, 0.867], ["O", 0.3821, 0.5992, 0.8915], ["Sc", 0.8623, 0.5006, 0.922], ["Al", 0.0673, 0.7496, 0.6457], ["O", 0.9921, 0.4682, 0.4846], ["Sc", 0.4202, 0.1239, 0.9157], ["O", 0.1015, 0.85, 0.6874]]}, "definitions": "The barrier for holes is the channel's valence edge less the insulator's, and that for electrons is the insulator's conduction edge less the channel's. By our own rule, the glass's valence edge passes over one filled level for every 20 anions, which in oxides usually puts it 0.2 to 0.7 eV under the highest, and with nitrogen can put it further. Its conduction edge passes over up to as many empty levels that are spread over fewer than ten atoms.", "run_times": ["r²SCAN and HSE06 on the channel's crystal in our DFT code (8 atoms): 26 s on 16 vCPUs (Intel Xeon).", "melt, quench and vibrations of the glass with PET-MAD, 6 runs (110 atoms): 3,512 to 3,776 s each on 4 vCPUs (AMD EPYC).", "r²SCAN relaxation of the glass in our DFT code, 6 runs (110 atoms): 151 to 468 s each on 16 vCPUs (AMD EPYC).", "levels of the glass in our DFT code, once with HSE06 and twice with dielectric-dependent PBE0, 6 runs (110 atoms): 297 to 659 s each on 16 vCPUs (AMD EPYC, Intel Xeon).", "melt and quench of the insulator on the channel with PET-MAD, 10 runs (229 atoms): 664 to 1,598 s each on 16 vCPUs (AMD EPYC, Intel Xeon).", "r²SCAN relaxation of the stack in our DFT code, 10 runs (229 atoms): 107 to 351 s each on 16 vCPUs (AMD EPYC, Intel Xeon)."]}